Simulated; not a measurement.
{"formula": "TlAuCl2F2", "space_group": "C2/c", "property": "spin–orbit splittings at the band edges", "method": {"name": "r²SCAN with spin–orbit coupling", "program": "dft", "known_error": "In our tests on 11 semiconductors with no atom heavier than tellurium, r²SCAN's split-off energies were typically 5% under the measured ones (in Carrier and Wei, arXiv:cond-mat/0403409), while its gaps are usually too narrow, and its spin splittings have had only one test against measurement (Sakano et al., arXiv:1205.3005)."}, "notes": ["The bands, and so the gap, were made self-consistent with spin–orbit coupling, with no atom moved.", "The crystal has an inversion, which with time reversal keeps every level twofold, so no band's spins are split.", "Coordinates of k are in the reciprocal axes of the conventional cell.", "The remaining notes are on the crystal's structure and ground state.", "In our tests on compounds of Rh, Ir, Pd, Pt or Au with oxygen or a halogen, the gap in r²SCAN+rVV10 was typically 30 to 50% narrower than HSE06's, which may itself be too wide."], "caution": "The crystal's structure or ground state is in some doubt; see the notes after the results.", "values": {"r²SCAN_gap_without_the_coupling_eV": 1.59, "r²SCAN_gap_with_the_coupling_eV": 1.63, "valence_top_at": "zone-boundary point k = (0.5, 0.5, −0.5)", "conduction_bottom_at": "zone-boundary point k = (0.5, 0.5, −0.5)", "valence_spin_splitting_meV": 0, "valence_spin_splitting_coefficient_α_eV_Å": 0, "conduction_spin_splitting_meV": 0, "conduction_spin_splitting_coefficient_α_eV_Å": 0}, "structure": {"cell": {"a": 11.908, "b": 4.825, "c": 9.818, "beta": 107.47}, "sites": [["Tl", "4e", 0, 0.2058, 0.25], ["Au", "4c", 0.25, 0.25, 0], ["Cl", "8f", 0.1842, 0.0962, 0.6165], ["F", "8f", 0.0888, 0.3104, 0.8833]], "relaxed_in": "r²SCAN+rVV10", "starting_structure": "a calculated one, made by putting other elements into a structure from the Materials Project or the Crystallography Open Database and relaxing it with the learned potential PET-OMat"}, "ground_state": {"method": "r²SCAN+rVV10", "program": "dft", "energy_above_hull_meV_per_atom": 92, "magnetic_order": "none"}, "notes_on_the_results": {"notes": ["Without the coupling, neither edge is a threefold level that lies clear of the other bands, so no split-off energy is given.", "The remaining notes are on the crystal's structure and ground state.", "The crystal's relaxation moved far from the starting structure."]}, "run_times": {"this_property": ["r²SCAN single point, 2 runs (12 atoms): 11 s (36 k-points) and 25 s (180 k-points) on 4 vCPUs (Intel Xeon).", "r²SCAN single point with band energies (12 atoms, 36 k-points, bands at 89 k-points): 5 s on 16 vCPUs (AMD EPYC).", "r²SCAN single point with band energies (12 atoms, 36 k-points, bands at 38 k-points): 30 s on 4 vCPUs (Intel Xeon).", "r²SCAN+SOC single point with band energies (12 atoms, 36 k-points, with a search for the band edges over many further k-points): 18 s on 16 vCPUs (Intel Xeon).", "Together these used 11 vCPU-minutes."]}}